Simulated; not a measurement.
{"formula": "SrO", "space_group": "Fm-3m", "property": "relaxed structure and ground state", "method": {"name": "vdW-DF2", "program": "VASP 6.6.1", "in_general": "The crystal is relaxed with density functional theory in VASP, a plane-wave PAW code, using vdW-DF2, a nonlocal van der Waals functional, with spin. DFT starts from a learned potential's guess (PET-MAD or PET-OMat) where that lies near the starting structure, and from the starting structure too where the guess goes far. A few collinear magnetic orders are tried wherever a moment survives, and the relaxation keeps the starting symmetry unless such an order lowers it. All this is at 0 K, for perfectly ordered crystals, without zero-point energy, spin–orbit coupling or a Hubbard U. VASP gives the energies, forces and stresses, and our own optimiser moves the atoms and the cell, with the stress corrected for the finite cutoff."}, "structure": {"cell": {"a": 5.267}, "sites": [["Sr", "4a", 0, 0, 0], ["O", "4b", 0.5, 0.5, 0.5]], "relaxed_in": "vdW-DF2", "starting_structure": "a measured one from the Crystallography Open Database", "before_relaxation": {"space_group": "Fm-3m", "cell": {"a": 5.143}, "sites": [["Sr", "4a", 0, 0, 0], ["O", "4b", 0.5, 0.5, 0.5]]}}, "values": {"volume_Å3_per_atom": 18.26, "density_g_per_cm3": 4.71, "formation_energy_eV_per_atom": -3.132, "band_gap_eV": 3.43, "least_direct_gap_eV": 3.55, "magnetic_order": "none"}, "measured": ["Measured at 298 K: a = 5.161 Å (Verbraeken et al., Journal of Materials Chemistry, 2009; COD 7200689). The relaxed volume is 6.3% larger.", "The calculation began from the structure of COD 7102430 (Hayward, Chemical Communications, 2004, doi:10.1039/b312792c)."], "notes_on_the_results": {"notes": ["Relaxed SrO: space group Fm-3m, 2 atoms in the primitive cell, 18.26 Å³ per atom, 4.71 g/cm³", "Neighbours: Sr has 6 O at 2.63 Å [SrO₆ octahedron]. O has 6 Sr at 2.63 Å. The shortest Sr–Sr distance is 3.72 Å.", "Formation energy: −3.132 eV per atom, from fcc Sr (space group Fm-3m) and O₂ molecules.", "Magnetism: no moments survive from a start with parallel spins.", "Band gap (vdW-DF2): 3.43 eV, indirect, from Γ to X. The least direct gap is 3.55 eV, at X."]}, "run_times": {"this_calculation": ["VASP, vdW-DF2 single point, 2 runs (2 atoms): 11 s (8×8×8 k-mesh) and 17 s (5×5×5 k-mesh, spin-polarised, light settings) on 16 vCPUs (AMD EPYC).", "The learned potential PET-OMat, finite-difference Hessian to precondition DFT's relaxation (2 atoms): 12 s on 4 vCPUs (AMD EPYC).", "VASP, vdW-DF2 relaxation (2 atoms, 5×5×5 k-mesh, 3 steps): 18 s on 16 vCPUs (AMD EPYC).", "VASP, vdW-DF2 single point with band energies (2 atoms, 6×6×6 k-mesh, bands at 80 k-points): 18 s on 16 vCPUs (AMD EPYC).", "Together these used 18 vCPU-minutes."]}}